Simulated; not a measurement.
{"formula": "Zr3Zn5", "space_group": "Cmcm", "property": "orbital make-up of the electronic states", "method": {"name": "r²SCAN, with Löwdin's projections of the states", "program": "our DFT code", "known_error": "In our tests on 61 crystals, our DFT code and VASP agreed within 0.05 eV on a centre and 1 point on a share nine times in ten, but another choice of orbitals often changes a share by 10 to 60% of itself, and typically moves a centre by 0.1 eV, or by 0.3 for an early metal's d and 0.7 for a metal's p."}, "notes": ["Our DFT code projects the states on free atoms' orbitals, made orthogonal by Löwdin's method, and our own script averages over energy, so counts and shares are approximate.", "A shell's centre is the mean energy of the middle 80% of its filled states, over all its element's atoms, and its marks are the means around their 10% and 90% points. Its count includes its share of the bonds, so a formally empty shell has one too.", "In our tests against measurement (in arXiv:1505.05245 and arXiv:2007.11150), r²SCAN put the d states of Zn and Cd 1.6 to 3.2 eV too high.", "Energies are from the Fermi level, and states are counted down to −17 eV. A shell may have gaps between its marks, so its centre is a mean and needn't be a level. Weight in a distant band can pull a mark far out, and the centre too.", "Densities of states are of both spins, and are converged to about 5%, except beside narrow peaks and in dips. Those at the Fermi level are averaged over about 0.1 eV, so beside a steep edge they take in its tail.", "The rest of the states lies in shells that aren't named, such as most elements' outer s, or in no orbital, as between the atoms. Most metals' empty p shells aren't projected on, so their neighbours' counts and shares take in part of that weight."], "structure": {"cell": {"a": 8.866, "b": 6.797, "c": 9.245}, "sites": [["Zr", "4c", 0, 0.145, 0.25], ["Zr", "8e", 0.2997, 0, 0], ["Zn", "4c", 0, 0.5441, 0.25], ["Zn", "8f", 0, 0.1773, 0.5485], ["Zn", "8g", 0.2095, 0.799, 0.25]], "relaxed_in": "r²SCAN", "starting_structure": "a calculated one from the Alexandria database"}, "values": {"filled_shells": {"Zr 4d": {"electrons_per_atom": 3.6, "centre_eV": -1.52, "lower_mark_eV": -5.1, "upper_mark_eV": -0.3}, "Zn 3d": {"electrons_per_atom": 9.9, "centre_eV": -7.23, "lower_mark_eV": -7.7, "upper_mark_eV": -6.8}}, "states_at_the_fermi_level_per_eV_per_atom": 0.61, "mean_states_per_eV_per_atom_in_ranges_from_the_fermi_level": {"−1.5 to 0 eV": 0.79, "−0.3 to 0 eV": 0.72, "0 to 0.3 eV": 0.5, "0 to 1.5 eV": 0.5}, "shares_at_the_fermi_level_percent": {"Zr 4d": 77, "Zn 3d": 2, "the rest": 21}, "states_at_the_fermi_level_per_eV_per_atom_of_its_element": {"Zr 4d": 1.25, "Zn 3d": 0.019}}, "ground_state": {"method": "r²SCAN", "program": "our DFT code", "energy_above_hull_meV_per_atom": 45, "magnetic_order": "none"}, "notes_on_the_results": {"notes": ["Within 1.5 eV of the Fermi level the density of states, per eV and atom and averaged over about 0.1 eV, is highest (1.11) at −0.75 eV. It stays above half of that from −1.18 to +0.03 eV. Within 1.5 eV of the Fermi level it is lowest (0.21) at the upper end of that range."]}, "run_times": {"this_property": ["Our DFT code, r²SCAN single point with density of states (16 atoms, 196 k-points, 1,008-point k-mesh for the density of states): 35 s on 16 vCPUs (AMD EPYC)."]}}